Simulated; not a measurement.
{"formula": "AuZn7", "space_group": "Fm-3m", "property": "electric field gradients and quadrupole couplings", "method": {"name": "r²SCAN", "program": "dft", "known_error": "In our tests on 74 crystals, 83 quadrupole couplings of various elements lay typically 10% from the measured ones, and within 25% four times in five, though small ones can be far off."}, "notes": ["The gradients are for atoms at rest. Vzz is the tensor's principal value of largest size. A coupling is the size of eQVzz/h, for the isotope's tabulated quadrupole moment Q (Stone, IAEA, INDC(NDS)-0833, 2021). A site's number counts its element's sites in the structure's order.", "Spin–orbit coupling is left out, which can move the gradients at and beside Au. In our tests it moved some heavy elements' by next to nothing, and Bi's in Bi₂Se₃ by over half."], "caution": "Some of these results are doubtful; see the notes after them.", "values": {"sites": {"Au": {"Vzz_1e21_V_per_m2": 0.0}, "Zn1": {"Vzz_1e21_V_per_m2": 0.0}, "Zn2": {"Vzz_1e21_V_per_m2": -0.77, "asymmetry": 0.14, "Vzz_axis": "along ⟨110⟩ (towards a neighbouring Au)", "isotope": "67Zn", "quadrupole_coupling_size_MHz": 2.26, "highest_NQR_line_MHz": 0.675}}}, "structure": {"cell": {"a": 7.761}, "sites": [["Au", "4a", 0, 0, 0], ["Zn", "4b", 0.5, 0.5, 0.5], ["Zn", "24d", 0, 0.25, 0.25]], "relaxed_in": "r²SCAN", "starting_structure": "a calculated one from the Alexandria database"}, "ground_state": {"method": "r²SCAN", "program": "dft", "energy_above_hull_meV_per_atom": 58, "magnetic_order": "none"}, "notes_on_the_results": {"notes": ["At Zn2, a coarser mesh of k-points changes the gradient by 6%."]}, "run_times": {"this_property": ["r²SCAN single point with electric field gradients, 2 runs (8 atoms): 15 s (12×12×12 k-mesh) and 16 s (15×15×15 k-mesh) on 4 vCPUs (AMD EPYC)."]}}